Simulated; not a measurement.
{"formula": "NbAu2", "space_group": "P6/mmm", "property": "relaxed structure and ground state", "method": {"name": "PBE", "program": "dft", "in_general": "The crystal is relaxed with density functional theory in a plane-wave PAW code, using PBE, a GGA functional, with spin. DFT starts from a learned potential's guess (PET-MAD or PET-OMat) where that lies near the starting structure, and from the starting structure too where the guess goes far. A few collinear magnetic orders are tried wherever a moment survives, and the relaxation keeps the starting symmetry unless such an order lowers it. All this is at 0 K, for perfectly ordered crystals, without zero-point energy, spin–orbit coupling, a Hubbard U or long-range dispersion forces."}, "values": {"volume_Å3_per_atom": 17.54, "density_g_per_cm3": 15.36, "formation_energy_eV_per_atom": -0.153, "band_gap_eV": 0.0, "magnetic_order": "none"}, "structure": {"cell": {"a": 4.689, "c": 2.764}, "sites": [["Nb", "1a", 0, 0, 0], ["Au", "2d", "1/3", "2/3", 0.5]], "relaxed_in": "PBE", "starting_structure": "a measured one from the Crystallography Open Database", "before_relaxation": {"space_group": "P6/mmm", "cell": {"a": 4.61, "c": 2.72}, "sites": [["Nb", "1a", 0, 0, 0], ["Au", "2d", "1/3", "2/3", 0.5]]}}, "measured": ["Measured at an unlisted temperature: a = 4.610 Å and c = 2.720 Å (Naturwissenschaften 47, 512, 1960; COD 1510446). The relaxed volume is 5.1% larger."], "notes_on_the_results": {"notes": ["Relaxed NbAu₂: space group P6/mmm, 3 atoms in the primitive cell, 17.54 Å³ per atom, 15.36 g/cm³", "Neighbours: Nb has 2 Nb at 2.76 Å and 12 Au at 3.04 Å. Au has 5 Au (3 at 2.71 and 2 at 2.76 Å) and 6 Nb at 3.04 Å.", "Formation energy: −0.153 eV per atom, from bcc Nb (space group Im-3m) and fcc Au (space group Fm-3m).", "Magnetism: no moments. No lower state came from starting with parallel spins. The first, coarse run had moments, which died in the relaxation.", "Band gap (PBE): none, so it is a metal. The density of states at the Fermi level, averaged over about 0.1 eV, is 0.30 per eV per atom."]}, "run_times": {"this_calculation": ["PBE single point, 4 runs (3 atoms): from 4 s (200 k-points, spin-polarised) to 10 s (832 k-points, spin-polarised, light settings) on 4 vCPUs, summing to 25 s.", "PBE relaxation, 3 runs (3 atoms): from 7 s (896 k-points, spin-polarised, 6 steps) to 10 s (4,704 k-points, 5 steps) on 4 vCPUs (AMD EPYC), summing to 25 s.", "PBE single point with band energies (3 atoms, 1,134 k-points, bands at 320 k-points): 6 s on 4 vCPUs (AMD EPYC).", "Together these used 3.7 vCPU-minutes."]}}